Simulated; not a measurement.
{"fragment": "H", "formula": "H", "covered_by": "F*, 28 in the cell, or 17.7 a nm²", "face": "MnP-type RhSi(011)", "about": "Part of a network of reactions for the thermal atomic layer deposition of RhSi on itself. The slab was cut from the crystal at rev-vdW-DF2's lattice (a = 5.570, b = 3.107, c = 6.393 Å), and is 7.0 Å thick, with its lowest 50% of atoms held and Si outermost. In rev-vdW-DF2 it had the lowest surface energy of 38 endings of 9 low-index faces that aren't polar, each in its smallest cell, at chemical potentials midway between those of the film's equilibria with its two neighbouring solids. In rev-vdW-DF2's tests of this slab with Cl, CO and an adatom, a finer k-mesh than the energies' moved an energy of adsorption by up to 0.02 eV (1.2%), and more held layers by 0.05 eV (3.8%), where the percentages are of those energies' mean size. The film is taken to be this form of the crystal, though it may grow in another, or be amorphous.", "method": "Plane-wave PAW DFT in our DFT code. rev-vdW-DF2 made the structures and vibrations, from starts that learned potentials proposed, and r²SCAN+rVV10, optB88-vdW and RPBE are single points on those structures. optB88-vdW is close kin to rev-vdW-DF2, so their agreement shows little. RPBE has no dispersion, so it binds large fragments too weakly, to the slab and to each other. A star marks what is adsorbed. Energies are electronic, with no zero-point energy unless they say so. PET-MAD ran with D3 dispersion. The slab is Rh48Si48, with its lowest 48 atoms held, in a cell of 1.58 nm² by 22.5 Å, with a dipole correction. Its k-mesh is 2×2 shifted for structures and 2×2 shifted for energies, which are extrapolated from a Gaussian smearing of 0.2 eV. Each energy had a search for lower electronic states. rev-vdW-DF2's also tested for a magnet, and the other methods have spin only where it found one. In a bond or a structure the slab's atoms are marked (s) and the layer's (l), and z is from the slab's highest atom under the layer alone. Atoms count as bonded within 1.22 times the sum of their covalent radii plus 0.1 Å, and hollows of different stacking aren't told apart. Wavenumbers are with the slab held still, so by the reduced mass the stretch of a bond to one of its atoms is too low, by up to about half where that atom is much the lighter. The layer is held still too, so the stretch of a heavy atom's bond to one of its light atoms can be several times too low. The layer's copies are spectators, and whatever the equation names is added to them. Every structure has that same count, which stay whole on the slab but are arranged anew, and its energy is taken against the layer alone, as its own search arranged it, which needn't be the lowest way. What is added can squeeze the spectators into the rest of a small cell, which can cost more than on a wide face at this coverage. Only a metal atom that is added, bare or in a complex, may bond to spectators, and not if one of its ligands is their like. Any other bond to one counts as another species, and so as another step. Whether such a layer would form, or last at a process's temperature, isn't tested here.", "the_layer_alone_in_rev-vdW-DF2": {"copies_by_their_bonds": {"F to 1 Si": 18, "F to 1 Rh and 1 Si": 10}, "it_rebuilds_the_face": "It moves atoms of the slab by up to about 1.6 Å."}, "known_errors": ["Against 9 binding energies of H, O and small molecules on Ru, Rh and Ir, derived from measurements, the mean absolute error was 0.33 eV (29% of the mean size) in rev-vdW-DF2, 0.49 (43%) in r²SCAN+rVV10, 0.33 (29%) in optB88-vdW and 0.29 (25%) in RPBE. In rev-vdW-DF2, all of them were too strong. RPBE's error is mostly that of NH₃ and two alkanes, which it binds too weakly or not at all. In rev-vdW-DF2, 7 differences between them of over 0.2 eV (0.61 on average) were 25% off, and 100% had the right sign. So rev-vdW-DF2 missed our pass mark (0.2 eV and 25%, with differences under 50% off and 85% right in sign). Trends between faces are barely tested. No measured case had a halogen, a precursor or a large ligand, or was on Mo or a compound.", "That check is of clean faces. Among spectators only two values were checked, water's binding among O on Ru and CO's barrier to burning among O on Rh (with 0.44 of a layer, against the measured 0.5), and the mean absolute error was 0.18 eV (20% of the mean size) in rev-vdW-DF2, 0.33 (37%) in r²SCAN+rVV10, 0.18 (21%) in optB88-vdW and 0.27 (30%) in RPBE. These are too few for a pass.", "A lower arrangement may exist. A fragment that is no step's reactant has seldom had such a start.", "Of 161 random states and tops on covered faces, a search twice as long from another seed found one lower by over 0.1 eV for 29 (18%), by 1.12 eV at most, and only a higher one for 25. It found one for 1 of the 2 that had none.", "In 14 random cases with no spin in the narrower cells, VASP's r²SCAN+rVV10 gave the saddles' heights over their two ends within 0.008 eV of this program's on average (1.0% of their mean size), and 0.04 eV at worst."], "search": "The learned potential PET-MAD relaxed 120 starts, and then 96 changes to the lowest. Some were set aside, as one of the slab's atoms left its site (70 starts); it bonded to a spectator (6 starts); a spectator rose out of contact with the slab (2 starts). Another learned potential relaxed the lowest again. DFT relaxed 5 of the proposed structures.", "reaction": "0.5 H2(g) → H*", "its_energy_eV": {"covered": {"rev-vdW-DF2": -0.23, "r²SCAN+rVV10": -0.24, "optB88-vdW": -0.19, "RPBE": -0.02, "range": "0.22 eV, 129% of their mean size (0.05 eV without RPBE)", "signs": "too near zero to tell"}, "clean": {"rev-vdW-DF2": -0.29, "r²SCAN+rVV10": -0.37, "optB88-vdW": -0.31, "RPBE": -0.22}}, "rise_from_the_clean_face_eV": {"rev-vdW-DF2": 0.06, "r²SCAN+rVV10": 0.14, "optB88-vdW": 0.12, "RPBE": 0.2, "range": "0.14 eV, 108% of their mean size (0.08 eV without RPBE)", "signs": "agree"}, "in_rev-vdW-DF2": {"bonded": "H to 1 Rh", "bonded_on_the_clean_face": "H to 1 Si", "bonds_to_the_slab_Å": {"H1–Rh(s)": [1.58]}, "bader_charge_e": 0.01, "work_function_eV": {"the_layer_alone": 7.45, "with_it": 7.44}, "wavenumbers_cm-1": "516 554 2012", "to_the_nearest_spectators_Å": ["H1–F(l) 2.16", "H1–F(l) 2.84", "H1–F(l) 2.84"], "structure_Å": "H1 0.00 0.00 -0.79; Rh(s) -0.40 -0.62 -2.19; F(l) -0.09 2.13 -0.46; F(l) -2.27 -0.74 0.74; F(l) -0.01 -2.45 0.64"}, "doubts": ["Some of these results are doubtful; see the notes after them."], "notes_on_the_results": {"doubts": ["H*, with the layer, moves an atom of the slab by about 2.19 Å, so it doesn't simply lie on the face as that was cut.", "In rev-vdW-DF2 2 of 5 starts of H* didn't stay as they were. The lowest of those moved an atom of the surface by 4.3 Å, 3.86 eV below the given state, which may be short-lived."]}, "run_times": ["a search for a fragment's layers with the learned potential PET-MAD (128 atoms): 7,575 s on 16 vCPUs (AMD EPYC).", "anneals by molecular dynamics, and relaxations with a learned potential, and not DFT (124 atoms): 117 s on one shared H100.", "relaxations with a learned potential, and not DFT, 2 runs (124 to 125 atoms): 4 to 7 s each on one shared H100.", "rev-vdW-DF2 relaxation of a slab in our DFT code, 8 runs (124 to 125 atoms): 108 to 879 s each on 16 vCPUs (AMD EPYC, Intel Xeon).", "rev-vdW-DF2 single point on a slab in our DFT code, with a search for lower electronic states, 5 runs (124 to 125 atoms): 38 to 568 s each on 16 vCPUs (AMD EPYC, Intel Xeon).", "a search for a fragment's poses with the learned potential PET-MAD (97 atoms): 116 s on 16 vCPUs (AMD EPYC).", "a search for a fragment's poses among spectators with the learned potential PET-MAD (125 atoms): 2,374 s on 16 vCPUs (AMD EPYC).", "r²SCAN+rVV10 single point on a slab in our DFT code, with a search for lower electronic states, 3 runs (124 to 125 atoms): 141 to 552 s each on 16 vCPUs (AMD EPYC, Intel Xeon).", "optB88-vdW single point on a slab in our DFT code, with a search for lower electronic states, 3 runs (124 to 125 atoms): 58 to 83 s each on 16 vCPUs (AMD EPYC, Intel Xeon).", "RPBE single point on a slab in our DFT code, with a search for lower electronic states, 3 runs (124 to 125 atoms): 30 to 122 s each on 16 vCPUs (AMD EPYC, Intel Xeon).", "rev-vdW-DF2 force constants of an adsorbate by finite differences in our DFT code (125 atoms): 297 s on 16 vCPUs (Intel Xeon)."]}